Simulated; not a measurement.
{"formula": "Ti5Ga3O", "space_group": "P6_3/mcm", "property": "orbital make-up of the electronic states", "method": {"name": "r²SCAN, with Löwdin's projections of the states", "program": "our DFT code", "known_error": "In our tests on 61 crystals, our DFT code and VASP agreed within 0.05 eV on a centre and 1 point on a share nine times in ten, but another choice of orbitals often changes a share by 10 to 60% of itself, and typically moves a centre by 0.1 eV, or by 0.3 for an early metal's d and 0.7 for a metal's p."}, "notes": ["Our DFT code projects the states on free atoms' orbitals, made orthogonal by Löwdin's method, and our own script averages over energy, so counts and shares are approximate.", "A shell's centre is the mean energy of the middle 80% of its filled states, over all its element's atoms, and its marks are the means around their 10% and 90% points. Its count includes its share of the bonds, so a formally empty shell has one too.", "What a shell has below the lowest energy that is counted, as in the 2s bands of N, O and F, is left out, so its count can be short.", "Energies are from the Fermi level, and states are counted down to −12 eV, or −17 for Ga 4s. A shell may have gaps between its marks, so its centre is a mean and needn't be a level. Weight in a distant band can pull a mark far out, and the centre too.", "Densities of states are of both spins, and are converged to about 5%, except beside narrow peaks and in dips. Those at the Fermi level are averaged over about 0.1 eV, so beside a steep edge they take in its tail.", "The rest of the states lies in shells that aren't named, such as most elements' outer s, or in no orbital, as between the atoms. Most metals' empty p shells aren't projected on, so their neighbours' counts and shares take in part of that weight."], "caution": "The crystal's structure or ground state is in some doubt; see the notes after the results.", "values": {"filled_shells": {"Ti 3d": {"electrons_per_atom": 2.8, "centre_eV": -1.62, "lower_mark_eV": -5.4, "upper_mark_eV": -0.3}, "Ga 4s": {"electrons_per_atom": 1.2, "centre_eV": -6.71, "lower_mark_eV": -8.5, "upper_mark_eV": -3.7}, "Ga 4p": {"electrons_per_atom": 2.6, "centre_eV": -2.34, "lower_mark_eV": -5.7, "upper_mark_eV": -0.8}, "O 2p": {"electrons_per_atom": 4.9, "centre_eV": -6.75, "lower_mark_eV": -8.0, "upper_mark_eV": -5.0}}, "states_at_the_fermi_level_per_eV_per_atom": 0.52, "mean_states_per_eV_per_atom_in_ranges_from_the_fermi_level": {"−1.5 to 0 eV": 0.81, "−0.3 to 0 eV": 0.55, "0 to 0.3 eV": 0.68, "0 to 1.5 eV": 0.69}, "shares_at_the_fermi_level_percent": {"Ti 3d": 86, "Ga 4p": 9, "O 2p": 2, "the rest": 3}, "states_at_the_fermi_level_per_eV_per_atom_of_its_element": {"Ti 3d": 0.8, "Ga 4s": 0.004, "Ga 4p": 0.14, "O 2p": 0.089}}, "structure": {"cell": {"a": 7.536, "c": 5.278}, "sites": [["Ti", "4d", "1/3", "2/3", 0], ["Ti", "6g", 0.2307, 0, 0.25], ["Ga", "6g", 0.5961, 0, 0.25], ["O", "2b", 0, 0, 0]], "relaxed_in": "r²SCAN", "starting_structure": "a calculated one from the Open Quantum Materials Database"}, "ground_state": {"method": "r²SCAN", "program": "our DFT code", "energy_above_hull_meV_per_atom": 0, "magnetic_order": "antiferromagnetic", "kind_of_order_is_decided_in_this_method": false}, "notes_on_the_results": {"notes": ["Within 1.5 eV of the Fermi level the density of states, per eV and atom and averaged over about 0.1 eV, is highest (1.32) at the upper end of that range. Within 1.5 eV of the Fermi level it is lowest (0.48) at −0.10 eV.", "The remaining notes are on the crystal's structure and ground state.", "The magnetic order is undecided, since the lowest states are too close to rank with confidence. DFT often gives a metal weak moments that the real one lacks, so this one's may not be real."]}, "run_times": {"this_property": ["Our DFT code, r²SCAN single point with density of states (36 atoms, 105 k-points, 585-point k-mesh for the density of states, spin-polarised): 11 min on 16 vCPUs (AMD EPYC)."]}}